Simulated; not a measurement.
{"formula": "Ca5SnS6", "space_group": "C2/m", "property": "spin–orbit splittings at the band edges", "method": {"name": "r²SCAN with spin–orbit coupling", "program": "dft", "known_error": "In our tests on 11 semiconductors with no atom heavier than tellurium, r²SCAN's split-off energies were typically 5% under the measured ones (in Carrier and Wei, arXiv:cond-mat/0403409), while its gaps are usually too narrow, and its spin splittings have had only one test against measurement (Sakano et al., arXiv:1205.3005)."}, "notes": ["The bands, and so the gap, were made self-consistent with spin–orbit coupling, with no atom moved.", "The crystal has an inversion, which with time reversal keeps every level twofold, so no band's spins are split.", "Coordinates of k are in the reciprocal axes of the conventional cell.", "The remaining notes are on the crystal's structure and ground state.", "The gap in r²SCAN is typically 20 to 30% too narrow, by our tests."], "structure": {"cell": {"a": 7.02, "b": 12.158, "c": 7.015, "beta": 109.49}, "sites": [["Ca", "2a", 0, 0, 0], ["Ca", "4g", 0, 0.3351, 0], ["Ca", "4h", 0, 0.1672, 0.5], ["Sn", "2d", 0, 0.5, 0.5], ["S", "4i", 0.2454, 0, 0.7534], ["S", "8j", 0.2462, 0.1694, 0.247]], "relaxed_in": "r²SCAN", "starting_structure": "a calculated one from the Alexandria database"}, "values": {"r²SCAN_gap_without_the_coupling_eV": 2.18, "r²SCAN_gap_with_the_coupling_eV": 2.18, "valence_top_at": "zone-boundary point k = (0, 0, 0.5)", "conduction_bottom_at": "zone-boundary point k = (0, 1, 0)", "valence_spin_splitting_meV": 0, "valence_spin_splitting_coefficient_α_eV_Å": 0, "conduction_spin_splitting_meV": 0, "conduction_spin_splitting_coefficient_α_eV_Å": 0}, "ground_state": {"method": "r²SCAN", "program": "dft", "energy_above_hull_meV_per_atom": 33, "magnetic_order": "none"}, "notes_on_the_results": {"notes": ["Without the coupling, neither edge is a threefold level that lies clear of the other bands, so no split-off energy is given."]}, "run_times": {"this_property": ["r²SCAN+SOC single point with band energies (12 atoms, 36 k-points, with a search for the band edges over many further k-points): 15 s on 16 vCPUs (AMD EPYC)."]}}